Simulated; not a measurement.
{"formula": "Sc6Mg5Sn", "space_group": "Cmmm", "property": "orbital make-up of the electronic states", "method": {"name": "r²SCAN, with Löwdin's projections of the states", "program": "our DFT code", "known_error": "In our tests on 61 crystals, our DFT code and VASP agreed within 0.05 eV on a centre and 1 point on a share nine times in ten, but another choice of orbitals often changes a share by 10 to 60% of itself, and typically moves a centre by 0.1 eV, or by 0.3 for an early metal's d and 0.7 for a metal's p."}, "notes": ["Our DFT code projects the states on free atoms' orbitals, made orthogonal by Löwdin's method, and our own script averages over energy, so counts and shares are approximate.", "A shell's centre is the mean energy of the middle 80% of its filled states, over all its element's atoms, and its marks are the means around their 10% and 90% points. Its count includes its share of the bonds, so a formally empty shell has one too.", "Energies are from the Fermi level, and states are counted down to −17 eV. A shell may have gaps between its marks, so its centre is a mean and needn't be a level. Weight in a distant band can pull a mark far out, and the centre too.", "Densities of states are of both spins, and are converged to about 5%, except beside narrow peaks and in dips. Those at the Fermi level are averaged over about 0.1 eV, so beside a steep edge they take in its tail.", "The rest of the states lies in shells that aren't named, such as most elements' outer s, or in no orbital, as between the atoms. Most metals' empty p shells aren't projected on, so their neighbours' counts and shares take in part of that weight.", "The d shell of Sc is wide enough to take in part of the neighbours' states, so its weight in the filled states and at the Fermi level can be too high.", "These states are calculated without spin–orbit coupling, which would split Sn 5p."], "caution": "The crystal's structure or ground state is in some doubt; see the notes after the results.", "structure": {"cell": {"a": 5.077, "b": 15.25, "c": 7.081}, "sites": [["Sc", "4k", 0, 0, 0.2512], ["Sc", "8n", 0, 0.3335, 0.2487], ["Mg", "2b", 0.5, 0, 0], ["Mg", "4i", 0, 0.166, 0], ["Mg", "4j", 0, 0.1716, 0.5], ["Sn", "2c", 0.5, 0, 0.5]], "relaxed_in": "r²SCAN", "starting_structure": "a calculated one from the Alexandria database"}, "values": {"filled_shells": {"Sc 3d": {"electrons_per_atom": 2.1, "centre_eV": -1.05, "lower_mark_eV": -2.9, "upper_mark_eV": -0.1}, "Sn 5s": {"electrons_per_atom": 1.5, "centre_eV": -7.81, "lower_mark_eV": -8.3, "upper_mark_eV": -4.6}, "Sn 5p": {"electrons_per_atom": 3.6, "centre_eV": -2.63, "lower_mark_eV": -4.4, "upper_mark_eV": -1.1}}, "states_at_the_fermi_level_per_eV_per_atom": 0.73, "mean_states_per_eV_per_atom_in_ranges_from_the_fermi_level": {"−1.5 to 0 eV": 0.77, "−0.3 to 0 eV": 0.95, "0 to 0.3 eV": 0.67, "0 to 1.5 eV": 0.97}, "shares_at_the_fermi_level_percent": {"Sc 3d": 78, "Sn 5p": 2, "the rest": 20}, "states_at_the_fermi_level_per_eV_per_atom_of_its_element": {"Sc 3d": 1.14, "Sn 5s": 0.007, "Sn 5p": 0.15}}, "ground_state": {"method": "r²SCAN", "program": "our DFT code", "energy_above_hull_meV_per_atom": 15, "magnetic_order": "antiferromagnetic"}, "notes_on_the_results": {"notes": ["Within 1.5 eV of the Fermi level the density of states, per eV and atom and averaged over about 0.1 eV, is highest (1.76) at the upper end of that range. Within 1.5 eV of the Fermi level it is lowest (0.54) at the lower end of that range.", "The remaining notes are on the crystal's structure and ground state.", "DFT often gives a metal weak moments that the real one lacks, so this one's may not be real.", "In its magnetic order, a distortion strains the crystal by up to 1.4% and shifts atoms by up to 0.02 Å, which is averaged out in the structure that is given."]}, "run_times": {"this_property": ["Our DFT code, r²SCAN single point with density of states (24 atoms, 5×5×5 k-mesh, 9×9×9 k-mesh for the density of states, spin-polarised): 3.6 min on 16 vCPUs (AMD EPYC)."]}}